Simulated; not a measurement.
{"formula": "Mg2OsH6", "space_group": "Fm-3m", "property": "effective masses", "method": {"name": "r²SCAN without spin–orbit coupling or phonons, as the bare bands' conductivity masses, averaged over each edge's carriers at 300 K", "program": "The DFT code and BoltzTraP2 26.3.1"}, "notes": ["The distance to the next band is the least at one k-point, among the states within 0.1 eV of the edge.", "Spin–orbit coupling on its heavy atoms can change the masses markedly.", "Coordinates of k are in the reciprocal axes of the conventional cell.", "The remaining notes are on the crystal's structure and ground state.", "The gap in r²SCAN is typically 20 to 30% too narrow, by our tests.", "With spin–orbit coupling a gap in r²SCAN is usually too narrow, so it needn't be nearer the real one than the gap without."], "caution": "Some of these results are doubtful; see the notes after them.", "structure": {"cell": {"a": 6.644}, "sites": [["Mg", "8c", 0.25, 0.25, 0.25], ["Os", "4a", 0, 0, 0], ["H", "24e", 0.2534, 0, 0]], "relaxed_in": "r²SCAN", "starting_structure": "a calculated one from the Materials Project"}, "values": {"electron_mass_mₑ": 0.74, "electron_density_of_states_mass_mₑ": 2.8, "effective_density_of_conduction_states_at_300_K_per_cm3": 1.2e+20, "conduction_bottom_at": "near k = (0.85, 0, 0)", "distance_to_the_next_conduction_band_eV": 2.58, "hole_mass_mₑ": 5.1, "hole_density_of_states_mass_mₑ": 26, "effective_density_of_valence_states_at_300_K_per_cm3": 3.3e+21, "valence_top_at": "W", "distance_to_the_next_valence_band_eV": 0.0}, "ground_state": {"method": "r²SCAN", "program": "dft", "energy_above_hull_meV_per_atom": 0, "magnetic_order": "none"}, "notes_on_the_results": {"notes": ["The conduction band comes within 0.02 eV of its bottom at X too.", "The valence band comes within 0.02 eV of its top at X too.", "HSE06 puts the valence top near k = (0.89, 0, 0), so the holes' masses may differ from these."], "on_the_method": {"known_error": "We have no test on bands as narrow as its holes', whose masses depend strongly on the functional, and whose real carriers often hop as small polarons."}}, "run_times": {"this_property": ["r²SCAN single point with band energies, 6 runs (9 atoms, 5×5×5 k-mesh): from 4 s (bands at 2 k-points) to 10 s (bands at 320 k-points) on 4 vCPUs (AMD EPYC), summing to 41 s.", "BoltzTraP2, band interpolation and Boltzmann transport (9 atoms, 3 bands, 383 irreducible k-points): 8 s on 4 vCPUs (Intel Xeon).", "Together these used 3.3 vCPU-minutes."]}}